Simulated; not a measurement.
{"formula": "La2CuSi2", "space_group": "C2/m", "property": "magnetic moments under pressure", "method": {"name": "r²SCAN, from cells of slightly less and more volume with the shape and atoms relaxed, at 0 K", "program": "dft", "known_error": "In our tests of r²SCAN on three strongly magnetic metals, the net moment's fall with pressure was within 12% of the measured one in two of them, but three times too small in YFe₂, and in 29 crystals whose d ln m/d ln V was 1 or more, another meta-GGA found no magnetic order in half, and typically differed by a factor of two in the rest."}, "caution": "Some of these results are doubtful; see the notes after them.", "structure": {"cell": {"a": 11.249, "b": 4.282, "c": 10.83, "beta": 117.97}, "sites": [["La", "4i", 0.1158, 0, 0.4135], ["La", "4i", 0.2867, 0, 0.8517], ["Cu", "4i", 0.4511, 0, 0.1872], ["Si", "4i", 0.0349, 0, 0.9113], ["Si", "4i", 0.4014, 0, 0.3841]], "relaxed_in": "r²SCAN", "starting_structure": "a calculated one from the Alexandria database"}, "values": {"log_moment_slope_with_log_volume": null, "hydrostatic_bulk_modulus_GPa": 52.3}, "ground_state": {"method": "r²SCAN", "program": "dft", "energy_above_hull_meV_per_atom": 30, "magnetic_order": "ferromagnetic", "kind_of_order_is_decided_in_this_method": false}, "notes_on_the_results": {"notes": ["With 2% less and more volume (steps of 0.02 in ln V), and the shape and atoms relaxed, in the same magnetic order, the pressure changes by +0.86 and −1.23 GPa, which is a bulk modulus of 52.3 GPa. Each 1% of volume changes a by 0.33%, b by 0.36% and c by 0.13%, and the angles too.", "The integral of the spin density's size, which is 0.14 μB per atom, changes by −62.17% when squeezed and by +14.22% when stretched, but some spins turn over, so no slope is given.", "The remaining notes are on the crystal's structure and ground state.", "The magnetic order is undecided, since the lowest states are too close to rank with confidence. DFT often gives a metal weak moments that the real one lacks, so this one's may not be real."]}, "run_times": {"this_property": ["r²SCAN relaxation in a fixed cell, 11 runs (10 atoms, 480 k-points, spin-polarised): from 69 s (3 steps) to 7.6 min (8 steps) on 16 vCPUs (AMD EPYC), summing to 31 min."]}}